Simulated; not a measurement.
{"formula": "Y3MoO7", "space_group": "C222_1", "property": "effective masses", "method": {"name": "r²SCAN+U without spin–orbit coupling or phonons, as the bare bands' conductivity masses, averaged over each edge's carriers at 300 K", "program": "The DFT code and BoltzTraP2 26.3.1", "known_error": "We have no test on magnets, whose masses depend strongly on the functional and the U."}, "notes": ["A carrier's mass is the harmonic mean over directions.", "The distance to the next band is the least at one k-point, among the states within 0.1 eV of the edge.", "A density-of-states mass is that of one band with both spins which would hold as many carriers.", "The moments are held in their order, which a real crystal may have lost at 300 K. Another order, even of nearly the same energy, can halve or double a heavy mass.", "These masses can depend strongly on the U, and with the same U two codes differed by a quarter in one of our tests. Real carriers in such a crystal may hop as small polarons, which are left out.", "Coordinates of k are in the reciprocal axes of the conventional cell.", "The remaining notes are on the crystal's structure and ground state.", "The gap in r²SCAN+U may be too narrow, but a U on Mo or W can also open a gap in a crystal that is really a metal.", "r²SCAN+U can choose the wrong magnetic order, or give one to a crystal that really has none.", "A U can give moments to a compound with one d electron that really has none, as it does the metal SrVO₃, and VO₂, whose ions really pair."], "caution": "The crystal's structure or ground state is in some doubt; see the notes after the results.", "values": {"electron_mass_mₑ": 1.2, "electron_masses_by_direction_mₑ": {"along c": 0.8, "along b": 1.4, "along a": 1.9}, "electron_density_of_states_mass_mₑ": 0.74, "effective_density_of_conduction_states_at_300_K_per_cm3": 1.6e+19, "conduction_bottom_at": "Γ", "distance_to_the_next_conduction_band_of_its_spin_eV": 0.41, "distance_to_the_conduction_bottom_of_the_other_spin_eV": 0.53, "hole_mass_mₑ": 2.9, "hole_masses_by_direction_mₑ": {"along c": 1.8, "along b": 3.2, "along a": 6.5}, "hole_density_of_states_mass_mₑ": 3.0, "effective_density_of_valence_states_at_300_K_per_cm3": 1.3e+20, "valence_top_at": "near k = (0, 0, 0.25)", "distance_to_the_next_valence_band_of_its_spin_eV": 0.13, "distance_to_the_valence_top_of_the_other_spin_eV": 1.14}, "structure": {"cell": {"a": 7.443, "b": 10.436, "c": 7.407}, "sites": [["Y", "4a", 0.0246, 0, 0], ["Y", "8c", 0.2321, 0.2675, 0.7545], ["Mo", "4a", 0.5017, 0, 0], ["O", "4b", 0, 0.1307, 0.25], ["O", "4b", 0, 0.5727, 0.25], ["O", "4b", 0, 0.8631, 0.25], ["O", "8c", 0.1873, 0.375, 0.0353], ["O", "8c", 0.2027, 0.3783, 0.4737]], "relaxed_in": "r²SCAN+U (U = 2.7 eV on Mo)", "starting_structure": "a calculated one from the Alexandria database"}, "ground_state": {"method": "r²SCAN+U", "program": "dft", "energy_above_hull_meV_per_atom": 1, "magnetic_order": "ferromagnetic", "kind_of_order_is_decided_in_this_method": false}, "notes_on_the_results": {"notes": ["The remaining notes are on the crystal's structure and ground state.", "The magnetic order is undecided, since the lowest states are too close to rank with confidence.", "The gap depends on the order: in r²SCAN+U and on the same k-points, another state, with opposed spins and no net moment, has a gap that is 0.17 eV wider."]}, "run_times": {"this_property": ["r²SCAN+U single point with band energies, 7 runs (22 atoms, 192 k-points, spin-polarised): from 33 s (bands at 1 k-point) to 2.6 min (bands at 133 k-points) on 16 vCPUs, summing to 13 min.", "BoltzTraP2, band interpolation and Boltzmann transport (22 atoms, 4 bands, 642 irreducible k-points): 14 s on 4 vCPUs (AMD EPYC).", "Together these used 3.5 vCPU-hours."]}}